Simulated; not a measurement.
{"formula": "Fe5Si", "space_group": "C2/m", "property": "Bader charges", "method": {"name": "r²SCAN, with Bader's analysis of the density", "program": "our DFT code", "known_error": "In our tests on over 100 crystals, our DFT code's and VASP's mean charges of an element differed by 0.01 e in the median, and by about 0.3 e at most, in perchlorates, where our DFT code's match a calculation with all the electrons."}, "notes": ["Sites are numbered by element in the order of the structure's list, and are given only where an element's atoms differ by 0.05 e or more.", "A Bader charge is not an oxidation state: in a salt it's usually smaller, and in an alloy it also counts how the atoms share the space.", "Our own script averages the atoms' charges, and gives any maximum of the density on a bond between two like atoms of a non-metal or metalloid to those atoms.", "Electrons between the atoms, as in an electride, count as an atom's unless the density has a maximum there.", "The remaining notes are on the crystal's structure and ground state.", "r²SCAN puts the magnetic metals Cr, Fe and Co too low in energy beside many of their compounds, so one that has been made can seem unstable, most of all where that element is among its competing phases.", "r²SCAN can give a metal moments that are too large, or that the real one lacks, and can choose the wrong order."], "caution": "The crystal's structure or ground state is in some doubt; see the notes after the results.", "values": {"mean_charges_e": {"Fe": 0.05, "Si": -0.24}, "charges_of_unlike_sites_e": {"Fe1": 0.11, "Fe2": 0.02, "Fe3": 0.05}, "mean_basin_volumes_Å3": {"Fe": 11.2, "Si": 13.3}}, "structure": {"cell": {"a": 8.643, "b": 2.947, "c": 5.729, "beta": 108.48}, "sites": [["Fe", "2a", 0, 0, 0], ["Fe", "4i", 0.3354, 0, 0.1687], ["Fe", "4i", 0.3284, 0, 0.6662], ["Si", "2c", 0, 0, 0.5]], "relaxed_in": "r²SCAN", "starting_structure": "a calculated one from the Alexandria database"}, "ground_state": {"method": "r²SCAN", "program": "our DFT code", "energy_above_hull_meV_per_atom": 36, "magnetic_order": "ferromagnetic"}, "notes_on_the_results": {"notes": ["The remaining notes are on the crystal's structure and ground state.", "Another structure of this formula, one from Alexandria in space group P-3m1, lies 35 meV per atom below the crystal."]}, "run_times": {"this_property": ["Our DFT code, r²SCAN single point with Bader charges (6 atoms, 1,512 k-points, spin-polarised): 55 s on 16 vCPUs (Intel Xeon)."]}}